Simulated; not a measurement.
{"formula": "Co3OF5", "space_group": "P-1", "property": "magnetic ordering temperature, exchange couplings and magnons", "method": {"name": "r²SCAN+U (U = 2.3 eV on Co) fit to collinear orders' energies, with a classical Monte Carlo", "program": "The DFT code and UppASD 6.0.2", "known_error": "On oxides and fluorides with a U it was mostly too low, and came within a quarter of the measured ordering temperature for 7 of 9 in our first test but only 1 of 11 in a second, where it gave 0.1 to 2 times the measured one, and it was far too high for a ferromagnetic iodide."}, "notes": ["These values belong to the calculated collinear order, which may well not be the real one, and another order would have others.", "The couplings are from the energies of collinear orders, with the relaxed crystal held. 24 runs were made, in cells of up to 36 atoms. The k-meshes have 24 to 48 points.", "The Curie–Weiss temperature is much rougher than an ordering temperature, and can have the wrong sign where couplings compete.", "A coupling's neighbours are the number of such pairs that an atom of its first site has, on average.", "With a U the couplings and magnons may still be too strong. Classical spins order too low, which can hide that in the temperature.", "An element's sites are numbered as they come in the structure.", "The remaining notes are on the crystal's structure and ground state.", "In our tests on five chlorides and bromides, the gap in r²SCAN with a U was up to 1.5 eV too narrow. We have tested no fluoride, whose gap may be several eV too narrow.", "r²SCAN+U can choose the wrong magnetic order, or give one to a crystal that really has none."], "caution": "Some of these results are doubtful; see the notes after them.", "structure": {"cell": {"a": 5.579, "b": 5.625, "c": 7.393, "alpha": 72.1, "beta": 72.54, "gamma": 69.96}, "sites": [["Co", "1a", 0, 0, 0], ["Co", "1b", 0, 0, 0.5], ["Co", "2i", 0.326, 0.327, 0.1728], ["Co", "2i", 0.3706, 0.2989, 0.6667], ["O", "2i", 0.3557, 0.9694, 0.3333], ["F", "2i", 0.0598, 0.6135, 0.6669], ["F", "2i", 0.1076, 0.1065, 0.6998], ["F", "2i", 0.2324, 0.2376, 0.9598], ["F", "2i", 0.3063, 0.6931, 0.003], ["F", "2i", 0.4293, 0.4371, 0.3717]], "relaxed_in": "r²SCAN+U (U = 2.3 eV on Co)", "starting_structure": "a calculated one from the Materials Project"}, "values": {"curie_temperature_K": null, "mean_field_temperature_K": 337, "curie_weiss_temperature_K": -271, "model_keeps_the_order": null, "magnon_bandwidth_meV": null, "mean_spins_with_what_they_induce_μB": {"Co1": 3.0, "Co2": 3.0, "Co3": 3.0, "Co4": 4.0}, "chief_couplings": [{"pair": "Co2–Co3", "distance_Å": 3.08, "neighbours": 2, "spins": "parallel", "J_meV": 6.4}, {"pair": "Co1–Co4", "distance_Å": 3.15, "neighbours": 2, "spins": "parallel", "J_meV": 1.2}, {"pair": "Co3–Co3", "distance_Å": 3.26, "neighbours": 1, "spins": "parallel", "J_meV": -8.4}, {"pair": "Co3–Co4", "distance_Å": 3.35, "neighbours": 1, "spins": "opposed", "J_meV": -36.7}, {"pair": "Co3–Co4", "distance_Å": 3.69, "neighbours": 1, "spins": "opposed", "J_meV": -4.1}, {"pair": "Co3–Co4", "distance_Å": 3.72, "neighbours": 1, "spins": "opposed", "J_meV": -3.9}, {"pair": "Co3–Co4", "distance_Å": 3.72, "neighbours": 1, "spins": "opposed", "J_meV": -2.2}, {"pair": "Co3–Co4", "distance_Å": 3.76, "neighbours": 1, "spins": "opposed", "J_meV": -4.5}, {"pair": "Co2–Co4", "distance_Å": 3.36, "neighbours": 2, "spins": "opposed", "J_meV": -38.0}, {"pair": "Co2–Co4", "distance_Å": 3.72, "neighbours": 2, "spins": "opposed", "J_meV": -4.4}, {"pair": "Co2–Co4", "distance_Å": 3.78, "neighbours": 2, "spins": "opposed", "J_meV": -4.2}, {"pair": "Co1–Co3", "distance_Å": 3.6, "neighbours": 2, "spins": "opposed", "J_meV": -2.5}, {"pair": "Co1–Co2", "distance_Å": 3.7, "neighbours": 2, "spins": "opposed", "J_meV": -2.7}]}, "ground_state": {"method": "r²SCAN+U", "program": "dft", "energy_above_hull_meV_per_atom": 43, "magnetic_order": "ferrimagnetic", "kind_of_order_is_decided_in_this_method": false}, "notes_on_the_results": {"notes": ["They are fitted to E = −Σ J e·e over pairs of unit vectors, so a positive J favours parallel spins. There are 16 couplings, out to 3.8 Å, which take in those of longer bonds. Of the couplings, 3 are too small to tell from none, and taken as none. The fit misses the energies by 0.58 meV per spin, where those energies span 69 meV per spin.", "All of one atom's couplings add up to: Co1 +12.9, Co2 +112, Co3 +51.8, Co4 +99.2 meV. In such a sum each counts as positive where it favours this order. In the model, parallel spins lie 69 meV per spin above this order, with the structure held.", "Cooled in UppASD, the model ends in a spiral or canted state, 0.11 meV per spin below this order. That gain is 0.3% of the cooled state's energy. In that state the Co3–Co3 pairs at 3.26 Å that are parallel in this order have a mean cosine of +0.11, and the Co3–Co4 pairs at 3.72 Å that are opposed in this order have a mean cosine of −0.60. The gain is under twice what the fit misses its own energies by, so it doesn't show which state is really lower.", "In a classical Monte Carlo (UppASD) the cooled state orders at 130 K, against 337 K in mean field. Since that state isn't the collinear order that was calculated, only the mean-field figure, which is nearly the same for both, is given as a value. In a ferrimagnet the Curie–Weiss temperature describes only the susceptibility far above the transition, and says little about the transition itself.", "With the same couplings, quantum spins that all had one S would have mean-field and Curie–Weiss temperatures (S + 1)/S times as large as these classical ones. But the model's moments differ in size, and if the real spins do too, no such factor holds."]}, "run_times": {"this_property": ["r²SCAN+U single point, 24 runs (spin-polarised): from 11 s (18 atoms, 48 k-points) to 40 s (36 atoms, 24 k-points) on 16 vCPUs (AMD EPYC), summing to 9.4 min.", "UppASD, classical Heisenberg Monte Carlo temperature scan with the model's ground state (6 spins and 25 couplings per cell, supercells of some thousands of spins): 36 s on 16 vCPUs (AMD EPYC).", "Together these used 2.7 vCPU-hours."]}}